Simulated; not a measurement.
{"formula": "Nb2WTe4Se2", "space_group": "R3m", "property": "band gap", "method": {"name": "HSE06, without phonons or spin–orbit coupling", "program": "dft", "known_error": "In our tests HSE06 left no gap in two magnets that are measured to have one of about 1 eV or more."}, "notes": ["The calculation keeps the crystal's symmetry, so it could miss a gap that needs orbitals or charges to order, or atoms to pair.", "Spin–orbit coupling, which is left out, can open a gap in a partly filled 4d or 5d shell.", "An atomic sphere holds only a third to three quarters of a 4d or 5d ion's spin.", "The remaining notes are on the crystal's structure and ground state.", "r²SCAN+rVV10 can give a metal moments that are too large, or that the real one lacks, and can choose the wrong order."], "caution": "The crystal's structure or ground state is in some doubt; see the notes after the results.", "values": {"band_gap_eV": 0.0, "sizes_of_the_largest_moments_within_atomic_spheres_μB": {"Nb": 0.64}}, "structure": {"cell": {"a": 3.541, "c": 62.247}, "sites": [["Nb", "3a", 0, 0, 0], ["Nb", "3a", 0, 0, 0.2177], ["W", "3a", 0, 0, 0.4427], ["Te", "3a", 0, 0, 0.3031], ["Te", "3a", 0, 0, 0.3637], ["Te", "3a", 0, 0, 0.854], ["Te", "3a", 0, 0, 0.9146], ["Se", "3a", 0, 0, 0.0838], ["Se", "3a", 0, 0, 0.1348]], "relaxed_in": "r²SCAN+rVV10", "starting_structure": "a calculated one from the Alexandria database"}, "ground_state": {"method": "r²SCAN+rVV10", "program": "dft", "energy_above_hull_meV_per_atom": 80, "band_gap_eV": 0.0, "band_gap_with_spin_orbit_eV": 0.0, "magnetic_order": "ferrimagnetic", "kind_of_order_is_decided_in_this_method": false}, "notes_on_the_results": {"notes": ["The bands touch, cross or nearly do, so any gap is under 0.05 eV.", "The band edges aren't followed once the gap has closed, so how far the bands overlap or have crossed is unknown.", "It isn't counted as a half-metal in HSE06: the spin of the positive moments has a gap of 0.07 eV, but the Fermi level lies at or beyond its lower edge.", "HSE06's result is from a start with a U on the d or f orbitals (but none in the result), which ends 1 meV per atom below the usual start, with no atom moved.", "The remaining notes are on the crystal's structure and ground state.", "The crystal's relaxation began in space group P3m1 with 9 atoms in the primitive cell, and didn't keep that symmetry.", "The magnetic order is undecided, since the lowest states are too close to rank with confidence. Its opposed Nb moments are equal, as in an antiferromagnet, and it counts as ferrimagnetic only because no symmetry relates their sites."]}, "run_times": {"this_property": ["HSE06 single point with band energies, 2 runs (9 atoms, 64 k-points, bands at 10 k-points, spin-polarised): 95 s to 1.9 min each on 16 vCPUs (AMD EPYC).", "PBEsol+U single point (9 atoms, 16 k-points, spin-polarised): 6 s on 4 vCPUs (AMD EPYC).", "HSE06 single point (9 atoms, 64 k-points, spin-polarised): 56 s on 16 vCPUs (AMD EPYC).", "Together these used 70 vCPU-minutes."]}}